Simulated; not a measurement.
{"formula": "BaHfS3", "space_group": "Pnma", "property": "Seebeck coefficient against doping and temperature", "of": {"carriers": "holes"}, "method": {"name": "Boltzmann equation at a constant relaxation time, on r²SCAN's bands with spin–orbit coupling", "program": "The DFT code and BoltzTraP2 26.3.1", "known_error": "In our only tests with gaps over 1 eV in r²SCAN, on three oxides and TiCoSb, whose gaps reach 2.2 eV, it fell short of all 14 measured coefficients, typically by a third. Our checks add no k-points between the lines that a note describes, so a value can occasionally be off by several times what they show, above all where many bands cross near an edge, as in a supercell."}, "notes": ["Each mass is that of one parabolic band with as many holes and the same conductivity or Seebeck coefficient.", "The values without an axis are for grains of all orientations side by side.", "While one sign of carrier conducts, the coefficient depends on how the relaxation time changes with energy, and not on its length. The second set of values has scattering in proportion to the density of states, which in doped crystals missed measurements by more, nearly always falling short, and sometimes had the wrong sign.", "Doping only moves the Fermi level in the static crystal's bands, which is crude at 10²¹ per cm³. Phonon drag and polarons are left out, and whether the crystal can be so doped or so heated isn't calculated.", "The remaining notes are on the crystal's structure and ground state.", "The gap in r²SCAN is typically 20 to 30% too narrow, by our tests.", "With spin–orbit coupling a gap in r²SCAN is usually too narrow, so it needn't be nearer the real one than the gap without."], "caution": "Some of these results are doubtful; see the notes after them.", "structure": {"cell": {"a": 7.059, "b": 9.96, "c": 7.012}, "sites": [["Ba", "4c", 0.0412, 0.25, 0.4917], ["Hf", "4a", 0, 0, 0], ["S", "4c", 0.4961, 0.25, 0.5591], ["S", "8d", 0.2144, 0.5308, 0.7147]], "relaxed_in": "r²SCAN", "starting_structure": "a calculated one from the Materials Project"}, "values": {"net_doping_per_cm3": [1e+18, 1e+19, 1e+20, 1e+21], "seebeck_coefficient_microvolt_per_K": {"300 K": [585, 396, 244, 112], "600 K": [751, 553, 359, 181], "900 K": [805, 611, 414, 223]}, "seebeck_coefficient_with_scattering_by_density_of_states_microvolt_per_K": {"300 K": [400, 208, 51, 34], "600 K": [576, 378, 191, 71], "900 K": [658, 476, 282, 125]}, "seebeck_coefficient_by_axis_microvolt_per_K": {"a": {"300 K": [552, 365, 223, 112], "600 K": [746, 549, 357, 188], "900 K": [812, 617, 420, 233]}, "b": {"300 K": [608, 417, 256, 112], "600 K": [751, 553, 358, 174], "900 K": [799, 605, 407, 215]}, "c": {"300 K": [600, 410, 252, 112], "600 K": [756, 558, 363, 183], "900 K": [806, 612, 414, 223]}}, "conductivity_over_relaxation_time_1e18_per_ohm_m_s": {"300 K": [0.024, 0.23, 2.0, 15], "600 K": [0.015, 0.15, 1.4, 13], "900 K": [0.012, 0.12, 1.2, 11]}, "conductivity_over_relaxation_time_by_axis_1e18_per_ohm_m_s": {"a": {"300 K": [0.026, 0.25, 1.9, 13], "600 K": [0.014, 0.14, 1.4, 12], "900 K": [0.012, 0.12, 1.1, 11]}, "b": {"300 K": [0.025, 0.25, 2.2, 18], "600 K": [0.017, 0.17, 1.7, 15], "900 K": [0.014, 0.14, 1.3, 12]}, "c": {"300 K": [0.02, 0.19, 1.7, 14], "600 K": [0.013, 0.13, 1.3, 12], "900 K": [0.011, 0.11, 1.1, 10]}}, "undoped_seebeck_coefficient_microvolt_per_K": {"900 K": -653}, "undoped_seebeck_coefficient_with_scattering_by_density_of_states_microvolt_per_K": {"900 K": -811}, "undoped_seebeck_coefficient_by_axis_microvolt_per_K": {"a": {"900 K": -650}, "b": {"900 K": -669}, "c": {"900 K": -633}}, "undoped_conductivity_over_relaxation_time_1e18_per_ohm_m_s": {"900 K": 0.0014}, "undoped_conductivity_over_relaxation_time_by_axis_1e18_per_ohm_m_s": {"a": {"900 K": 0.0013}, "b": {"900 K": 0.0017}, "c": {"900 K": 0.0012}}, "undoped_carriers_of_each_sign_per_cm3": {"900 K": 1.9e+16}, "fermi_level_below_the_valence_band_top_eV": {"300 K": [-0.09, -0.03, 0.04, 0.13], "600 K": [-0.28, -0.16, -0.04, 0.09], "900 K": [-0.51, -0.33, -0.15, 0.05]}, "conductivity_mass_in_electron_masses": {"300 K": [1.2, 1.2, 1.4, 1.9], "600 K": [1.9, 1.9, 1.9, 2.2], "900 K": [2.3, 2.3, 2.4, 2.5]}, "seebeck_mass_in_electron_masses": {"300 K": [2.0, 2.2, 3.0, 4.1], "600 K": [3.7, 3.7, 3.8, 4.1], "900 K": [3.8, 3.8, 3.9, 3.9]}, "highest_power_factor_over_relaxation_time_1e10_W_per_m_K2_s": {"300 K": 19, "600 K": 42, "900 K": 55}, "doping_at_that_power_factor_per_cm3": {"300 K": 7e+20, "600 K": 1e+21, "900 K": 1e+21}, "seebeck_coefficient_at_that_power_factor_microvolt_per_K": {"300 K": 135, "600 K": 181, "900 K": 223}, "gap_of_these_bands_eV": 1.47}, "ground_state": {"method": "r²SCAN", "program": "dft", "energy_above_hull_meV_per_atom": 0, "magnetic_order": "none"}, "notes_on_the_results": {"notes": ["The bands have a gap of 1.47 eV, against a gap of 1.57 eV without spin–orbit coupling.", "Within 0.3 eV of their top, the valence bands have maxima at Γ (one valley), at Γ (one valley, 0.04 eV lower), at the zone-boundary point k = (0.5, 0, 0.5) (one valley, shared by 2 bands, 0.08 eV lower) and at a point near k = (0, 0, 0.13) (one valley, 0.29 eV lower). Here k is in the reciprocal axes of the conventional cell. Valleys with a barrier of under 15 meV between them count as one. Where two bands cross, the interpolation can make the crossing look like a valley.", "The sums count the calculated bands' states within 1.2 eV of the band edges, with BoltzTraP2's limit on the Fermi function's argument (fd._FD_XMAX) set to 60. For the second set, our script finds the mean squared velocity at each energy in bins of 0.005 meV, on up to eight randomly shifted k-meshes.", "BoltzTraP2 interpolated the bands from 531 k-points that symmetry leaves distinct, and misses further points near the edges by about 1 meV. The crystal's lattice planes lie up to 10.0 Å apart, so each k-point near a band edge was put on a line of 12 across the zone, at right angles to those planes. As a check, the sums were repeated with lines of half as many, and with a Fourier series that is smoother from one line to the next, each time with other random shifts. That changes the given tables of Seebeck coefficients and conductivities by 3% or less, with a coefficient's size taken as at least 86 μV/K and at most 500.", "At 900 K and light doping, the undoped crystal's own electrons and holes shrink the second set's values. Those values then hang on the gap.", "The undoped values hang on the gap, and the coefficient above all on the assumption that electrons and holes have the same relaxation time. At 900 K they hold only for a perfect crystal, since a real one's defects can outnumber so few carriers. At 300 and 600 K so few carriers cross the gap that they aren't given.", "The highest power factor is sought among the dopings of 10¹⁷ to 10²¹ per cm³ that give the coefficient the carriers' own sign, and leave the Fermi level within 0.5 eV of the gap. At 600 and 900 K it is still rising at one of those limits.", "The remaining notes are on the crystal's structure and ground state.", "Learned potentials relaxed some other structures of this formula and put them higher, and DFT didn't calculate them, so one may still be lower."]}, "run_times": {"this_property": ["r²SCAN+SOC single point with band energies, 3 runs (20 atoms, 24 k-points): from 35 s (bands at 24 k-points) to 91 s (bands at 92 k-points) on 16 vCPUs (AMD EPYC), summing to 3.4 min.", "r²SCAN+SOC single point with band energies, 2 runs (20 atoms, 24 k-points, bands at 176 k-points): 2.8 to 2.9 min each on 16 vCPUs (Intel Xeon).", "BoltzTraP2, band interpolation and Boltzmann transport, 3 runs (20 atoms, 17 bands): from 9 s (451 irreducible k-points) to 14 s (531 irreducible k-points) on 4 vCPUs (Intel Xeon), summing to 35 s.", "BoltzTraP2, band interpolation and search for valleys (20 atoms, 17 bands, 185 irreducible k-points): 3 s on 4 vCPUs (AMD EPYC).", "Together these used 2.5 vCPU-hours."]}}